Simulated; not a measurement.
{"formula": "YBeF5", "space_group": "C2/c", "property": "electric field gradients and quadrupole couplings", "method": {"name": "r²SCAN", "program": "dft", "known_error": "In our tests on 74 crystals, 83 quadrupole couplings of various elements lay typically 10% from the measured ones, and within 25% four times in five, though small ones can be far off."}, "notes": ["The gradients are for atoms at rest. Vzz is the tensor's principal value of largest size. A coupling is the size of eQVzz/h, for the isotope's tabulated quadrupole moment Q (Stone, IAEA, INDC(NDS)-0833, 2021). A site's number counts its element's sites in the structure's order.", "The remaining notes are on the crystal's structure and ground state.", "The gap of a halide in r²SCAN is typically 25 to 35% too narrow, by our tests."], "caution": "Some of these results are doubtful; see the notes after them.", "values": {"sites": {"Y": {"Vzz_1e21_V_per_m2": -3.94, "asymmetry": 0.87}, "Be": {"Vzz_1e21_V_per_m2": -0.072, "asymmetry": 0.51, "Vzz_axis": "at 34° to its shortest bond (to F)", "isotope": "9Be", "quadrupole_coupling_size_MHz": 0.093, "highest_NQR_line_MHz": 0.048}, "F1": {"Vzz_1e21_V_per_m2": 3.19, "asymmetry": 0.05}, "F2": {"Vzz_1e21_V_per_m2": 7.01, "asymmetry": 0.15}, "F3": {"Vzz_1e21_V_per_m2": 6.97, "asymmetry": 0.05}}}, "structure": {"cell": {"a": 8.119, "b": 7.472, "c": 8.012, "beta": 118.07}, "sites": [["Y", "4c", 0.25, 0.25, 0], ["Be", "4e", 0, 0.1434, 0.25], ["F", "4e", 0, 0.665, 0.25], ["F", "8f", 0.0993, 0.2579, 0.1643], ["F", "8f", 0.146, 0.0204, 0.4074]], "relaxed_in": "r²SCAN", "starting_structure": "a calculated one from the Alexandria database"}, "ground_state": {"method": "r²SCAN", "program": "dft", "energy_above_hull_meV_per_atom": 71, "magnetic_order": "none"}, "notes_on_the_results": {"notes": ["Where the asymmetry is near 1, Vzz's sign and axis say little."]}, "run_times": {"this_property": ["r²SCAN single point with electric field gradients (14 atoms, 180 k-points): 25 s on 4 vCPUs (Intel Xeon)."]}}